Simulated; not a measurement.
{"formula": "Fe6Ge5", "space_group": "C2/m", "property": "orbital make-up of the electronic states", "method": {"name": "r²SCAN, with Löwdin's projections of the states", "program": "our DFT code", "known_error": "In our tests on 61 crystals, our DFT code and VASP agreed within 0.05 eV on a centre and 1 point on a share nine times in ten, but another choice of orbitals often changes a share by 10 to 60% of itself, and typically moves a centre by 0.1 eV, or by 0.3 for an early metal's d and 0.7 for a metal's p."}, "notes": ["Our DFT code projects the states on free atoms' orbitals, made orthogonal by Löwdin's method, and our own script averages over energy, so counts and shares are approximate.", "A shell's centre is the mean energy of the middle 80% of its filled states, over all its element's atoms, and its marks are the means around their 10% and 90% points. Its count includes its share of the bonds, so a formally empty shell has one too.", "Energies are from the Fermi level, and states are counted down to −12 eV, or −17 for Ge 4s and Ge 4p. A shell may have gaps between its marks, so its centre is a mean and needn't be a level. Weight in a distant band can pull a mark far out, and the centre too.", "Densities of states are of both spins, and are converged to about 5%, except beside narrow peaks and in dips. Those at the Fermi level are averaged over about 0.1 eV, so beside a steep edge they take in its tail.", "The rest of the states lies in shells that aren't named, such as most elements' outer s, or in no orbital, as between the atoms. Most metals' empty p shells aren't projected on, so their neighbours' counts and shares take in part of that weight.", "The remaining notes are on the crystal's structure and ground state.", "r²SCAN puts the magnetic metals Cr, Fe and Co too low in energy beside many of their compounds, so one that has been made can seem unstable, most of all where that element is among its competing phases.", "r²SCAN can give a metal moments that are too large, or that the real one lacks, and can choose the wrong order."], "values": {"filled_shells": {"Fe 3d": {"electrons_per_atom": 6.9, "centre_eV": -2.68, "lower_mark_eV": -4.9, "upper_mark_eV": -0.8}, "Ge 4s": {"electrons_per_atom": 1.5, "centre_eV": -9.41, "lower_mark_eV": -12.0, "upper_mark_eV": -4.0}, "Ge 4p": {"electrons_per_atom": 3.0, "centre_eV": -4.28, "lower_mark_eV": -8.3, "upper_mark_eV": -1.4}}, "states_at_the_fermi_level_per_eV_per_atom": 0.42, "mean_states_per_eV_per_atom_in_ranges_from_the_fermi_level": {"−1.5 to 0 eV": 0.66, "−0.3 to 0 eV": 0.52, "0 to 0.3 eV": 0.39, "0 to 1.5 eV": 0.71}, "shares_at_the_fermi_level_percent": {"Fe 3d": 74, "Ge 4p": 16, "Ge 4s": 6, "the rest": 5}, "states_at_the_fermi_level_per_eV_per_atom_of_its_element": {"Fe 3d": 0.56, "Ge 4s": 0.052, "Ge 4p": 0.15}}, "structure": {"cell": {"a": 9.849, "b": 7.941, "c": 7.773, "beta": 107.6}, "sites": [["Fe", "4e", 0.25, 0.25, 0], ["Fe", "4g", 0, 0.2514, 0], ["Fe", "4i", 0.0635, 0, 0.7728], ["Fe", "4i", 0.387, 0, 0.5199], ["Fe", "8j", 0.1988, 0.247, 0.3231], ["Ge", "4i", 0.1386, 0, 0.5018], ["Ge", "4i", 0.151, 0, 0.1109], ["Ge", "4i", 0.346, 0, 0.885], ["Ge", "8j", 0.0602, 0.3024, 0.7123]], "relaxed_in": "r²SCAN", "starting_structure": "a calculated one from the Materials Project"}, "ground_state": {"method": "r²SCAN", "program": "our DFT code", "energy_above_hull_meV_per_atom": 103, "magnetic_order": "ferromagnetic"}, "notes_on_the_results": {"notes": ["Within 1.5 eV of the Fermi level the density of states, per eV and atom and averaged over about 0.1 eV, is highest (0.97) at the lower end of that range. Within 1.5 eV of the Fermi level it is lowest (0.36) at +0.10 eV."]}, "run_times": {"this_property": ["Our DFT code, r²SCAN single point with density of states (22 atoms, 180 k-points, 1,089-point k-mesh for the density of states, spin-polarised): 6.9 min on 16 vCPUs (Intel Xeon)."]}}